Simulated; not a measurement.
{"formula": "MgMn2WO6", "space_group": "P2_1/c", "property": "altermagnetism and spin splitting", "method": {"name": "r²SCAN+U (U = 1.7 eV on Mn and 3 eV on W)", "program": "dft", "known_error": "Its classing of a given order agreed with a second analysis for all 137 antiferromagnets in our tests, and r²SCAN overstated the largest splitting by 40% in the one metal that we set against photoemission (Yang et al., arXiv:2405.12575)."}, "notes": ["These values belong to the calculated collinear order, which may well not be the real one, and another order would have others.", "In the calculated order, spins are opposed in all of the Mn–Mn pairs at 3.68 Å and in none at 3.81 Å. The real crystal's pattern can be another.", "The remaining notes are on the crystal's structure and ground state.", "In our tests on oxides of divalent Mn or Ni, the gap in r²SCAN with a U was mostly too narrow, by up to 1.8 eV.", "With spin–orbit coupling a gap in r²SCAN+U is usually too narrow, so it needn't be nearer the real one than the gap without.", "r²SCAN+U can choose the wrong magnetic order, or give one to a crystal that really has none."], "values": {"is_altermagnet": true, "largest_spin_moment_within_a_sphere_μB": 4.19, "wave_type": "d", "mean_splitting_in_the_top_1_eV_of_filled_states_eV": 0.037, "mean_splitting_in_the_bottom_1_eV_of_empty_states_eV": 0.03, "largest_splitting_in_those_filled_states_eV": 0.209, "is_clearly_below_other_sorts_of_order": null, "best_other_order_less_best_altermagnet_meV_per_magnetic_atom": 0.6}, "structure": {"cell": {"a": 5.212, "b": 5.395, "c": 9.237, "beta": 124.37}, "sites": [["Mg", "2a", 0, 0, 0], ["Mn", "4e", 0.2578, 0.0499, 0.7472], ["W", "2d", 0.5, 0, 0.5], ["O", "4e", 0.1433, 0.0559, 0.2618], ["O", "4e", 0.2521, 0.6816, 0.0563], ["O", "4e", 0.3963, 0.2011, 0.0692]], "relaxed_in": "r²SCAN+U (U = 1.7 eV on Mn and 3 eV on W)", "starting_structure": "a calculated one from the Open Quantum Materials Database"}, "ground_state": {"method": "r²SCAN+U", "program": "dft", "energy_above_hull_meV_per_atom": 22, "magnetic_order": "antiferromagnetic"}, "notes_on_the_results": {"notes": ["It is an altermagnet, of d-wave type. No translation or inversion takes one spin's atoms to the other's, but a twofold screw rotation does. So the two spins' bands are split, with a sign that changes across two surfaces through Γ. Of the orders that were searched, the best that isn't an altermagnet lies 1.7 meV per Mn higher. That compares the best order of each sort on the structure and k-points of the search's rougher runs, and so leaves out what each gains by relaxing. An order that alternates from cell to cell is no altermagnet. For each of the 7 distinct ways to double the cell, the one that is most like this order was also run, with no atom moved from this order's own relaxed structure. The lowest of those, which alternates across the (010) planes, lies 0.6 meV per Mn higher. The energy that is given for the best other order counts the lowest of the doubled cells too.", "The splittings leave out spin–orbit coupling, and are between each band and the same band of the other spin at its k-point. A mean splitting is over a mesh of 1,009 k-points that is skewed to keep off the planes where symmetry allows no splitting. The largest splitting found in the top 1 eV of the filled states is 0.21 eV, between −0.35 and −0.14 eV from the valence top, at a point near k = (0.34, 0.33, −0.73). Bands are paired in order of energy, which understates a splitting where they cross. Here k is in the reciprocal axes of the conventional cell."]}, "run_times": {"this_property": ["r²SCAN+U single point with band energies, 2 runs (20 atoms, 200 k-points, bands at 252 k-points, spin-polarised): 41 to 43 s each on 16 vCPUs (AMD EPYC).", "r²SCAN+U single point, 8 runs (spin-polarised): from 14 s (20 atoms, 96 k-points) to 46 s (40 atoms, 48 k-points) on 16 vCPUs (AMD EPYC), summing to 4.0 min.", "Together these used 86 vCPU-minutes."]}}